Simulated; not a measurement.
{"material": "amorphous SiO₂/largely crystalline HfO₂ with an oxide layer of 50% Mg and 50% U", "family": "dipole layers between amorphous silica and largely crystalline hafnia", "design": {"dopant": "U", "codopant": "Mg", "share": 50}, "added_cations_1e14_per_cm2": {"Mg": 3.63, "U": 3.63}, "method": "Learned potentials made this structure. NEP89 quenched the two films, and PET-MAD relaxed them, and then, with every mass set to 25 u, melted the middle of the stack at 5000 K, held it at 3200 K for 4.5 ps, cooled it to 1400 K in 9 ps and then to 100 K, and relaxed it. r²SCAN at 500 eV (PAW, Γ point, dipole correction) then relaxed it for up to 12 steps, towards 0.12 eV/Å. Atoms tagged 0 stayed where the potentials put them, and those tagged 2 moved as one body. The undoped stacks' and crystalline oxides' values were calculated beforehand in the DFT code, with the same PAW files. A threshold shift is the vacuum step of a blank, which is the same stack with a layer of HfO₂, less this stack's.", "check_against_measurements": "This method missed its check: for six elements, differences between mean shifts were 0.32 V off, where 0.25 was allowed and predicting no change gives 0.44. That supports a large change's direction, and not its size. The other quantities are unchecked. No measured shift was compared for U.", "limits": "There is no silicon channel, gate metal or fixed charge, and the layer was put at the interface by hand. The potentials have no explicit long-range electrostatics. PET-MAD's energies favour large dipoles more than r²SCAN's do, so it probably exaggerates differences between layers. The slab's free faces can set its gap. The melt's height is fixed by an assumed volume for each oxide, which the added thickness mostly repeats.", "note": "This is one small glass. Its step scatters from glass to glass by 0.6 to 1.2 V, depending on the layer, so only the mean of many is a prediction. A state's shares are as the DFT code divides it among the atoms, and another division would give other shares.", "zero_of_the_shifts": "The blank only adds HfO₂ to HfO₂, which should shift nothing, yet its vacuum step lies 0.26 ± 0.05 V from that of the stack with no layer, for an unknown cause. So the zero of these shifts is unsure by about that much, and those from the blank were mostly more negative than the measured ones.", "threshold_shift_of_all_cells_V": {"mean": -0.366, "standard_error": 0.068, "cells": 126, "mean_from_the_stack_with_no_layer": -0.092}, "r2SCAN": {"vacuum_step_hafnia_less_silica_eV": -0.195, "slab_gap_eV": 0.795, "highest_filled_state_shares": {"O": 0.96, "Si": 0.0, "Hf": 0.04, "Mg": 0.0, "U": 0.0}, "lowest_empty_state_shares": {"O": 0.08, "Si": 0.0, "Hf": 0.0, "Mg": 0.0, "U": 0.92}, "threshold_shift_V": -1.355, "largest_force_left_eV_per_angstrom": 0.098, "dopants": {"Mg": {"effective_coordination_number": 4.26, "oxygen_bond_angstrom": 2.036, "share_of_its_oxygens_on_Si": 0.44, "share_of_its_oxygens_on_Hf": 0.83}, "U": {"effective_coordination_number": 4.81, "oxygen_bond_angstrom": 2.024, "share_of_its_oxygens_on_Si": 0.37, "share_of_its_oxygens_on_Hf": 0.42}}, "Si_O_Si_bridges": 39, "oxygens_on_one_Si": 18, "O_O_bonds": 0}, "structure_from_the_learned_potentials": {"cell_angstrom": [10.5, 10.5, 29.0], "elements": "O O Si O O O O O O O Si O O O Si Si O O Si Si O O Si Si O O Si O Si Si O Si Si Si Si Si O Si Si O Si O Si O O O O O Si O O O O O O Si O O O O O O O Si O O Si O O O O O Hf O O Hf O O O O O Hf Hf Hf O Hf O O O O Hf O O O Hf O O Hf Hf O O O O O O O Hf O O O Hf Hf Hf O O O O O O O O Hf O O O Hf Hf Hf O Hf O Hf O O Hf O O O O Hf Hf Hf O O O Mg O O U O O U O Mg O O U O O O O Mg O O Mg U O O", "tags": "010111010010110100001001011111000111000000000101000011110111110111111000211212212211112222212211112211211212211121122121221121121222211211221221111111111111111111111111", "positions_angstrom": [[8.918, 8.432, 8.193], [3.455, 0.14, 12.255], [9.775, 1.052, 6.959], [7.684, 9.987, 9.975], [9.775, 8.412, 10.658], [5.51, 0.797, 10.918], [4.837, 8.443, 7.791], [5.821, 0.755, 14.143], [6.283, 1.078, 8.407], [0.777, 1.049, 6.372], [5.308, 7.935, 12.814], [5.702, 6.305, 5.362], [0.124, 1.105, 11.116], [5.012, 6.585, 9.79], [7.134, 6.383, 6.235], [4.154, 5.891, 17.08], [3.78, 4.45, 5.108], [2.109, 9.531, 5.247], [1.842, 8.138, 6.088], [5.511, 2.351, 7.761], [6.537, 8.572, 13.65], [2.535, 3.349, 7.061], [4.111, 5.93, 5.758], [8.019, 3.804, 10.237], [6.579, 3.515, 7.538], [1.138, 2.228, 16.362], [0.406, 1.767, 9.664], [1.253, 4.331, 11.974], [0.299, 7.36, 11.355], [8.445, 8.546, 9.749], [4.159, 5.885, 7.382], [8.142, 3.76, 7.26], [2.794, 3.078, 8.63], [10.144, 0.989, 12.669], [1.129, 4.614, 10.369], [9.105, 5.42, 17.069], [8.94, 2.442, 6.66], [2.239, 0.499, 5.945], [9.228, 8.556, 6.602], [8.087, 7.658, 5.833], [5.133, 6.892, 8.225], [8.111, 5.044, 6.235], [3.501, 2.99, 5.797], [4.367, 2.756, 8.83], [4.866, 2.257, 6.287], [0.228, 3.381, 9.766], [2.849, 6.98, 5.439], [6.724, 4.749, 10.485], [3.508, 9.333, 8.12], [3.264, 0.193, 7.226], [6.653, 6.576, 7.777], [2.259, 8.384, 7.657], [7.484, 7.342, 10.291], [1.506, 8.216, 11.967], [10.135, 2.464, 13.445], [4.36, 10.095, 11.03], [0.204, 7.961, 6.145], [2.502, 4.393, 9.537], [7.628, 2.217, 10.357], [5.858, 6.453, 12.295], [5.18, 8.771, 11.415], [3.581, 2.221, 14.601], [8.663, 4.085, 8.771], [6.844, 0.865, 9.926], [3.562, 9.806, 9.657], [0.663, 6.171, 10.247], [6.319, 6.294, 10.723], [1.962, 1.758, 9.163], [10.118, 6.531, 12.613], [9.102, 10.183, 6.35], [2.8, 1.732, 5.014], [9.939, 0.973, 8.579], [10.288, 7.957, 23.559], [4.664, 2.702, 19.853], [4.102, 7.501, 16.885], [6.787, 2.709, 23.561], [8.014, 6.351, 17.808], [1.54, 4.002, 23.933], [3.287, 1.234, 22.172], [1.543, 5.238, 20.357], [10.286, 9.208, 21.975], [3.287, 2.708, 23.559], [1.88, 1.268, 18.15], [10.204, 8.3, 16.534], [1.294, 7.785, 17.784], [9.978, 3.64, 19.887], [8.538, 1.563, 23.986], [3.287, 6.485, 22.174], [6.788, 6.484, 22.173], [8.536, 9.252, 23.933], [8.538, 5.372, 22.461], [8.523, 10.138, 20.431], [10.288, 6.486, 22.17], [1.536, 1.561, 23.984], [4.674, 0.921, 16.018], [6.08, 2.584, 16.093], [3.892, 7.935, 13.53], [9.644, 0.192, 18.896], [3.288, 7.958, 23.561], [5.037, 1.562, 23.985], [6.341, 7.734, 19.127], [9.866, 6.391, 16.026], [10.287, 1.235, 22.173], [6.152, 9.862, 16.286], [8.21, 4.738, 13.841], [5.038, 6.812, 23.985], [2.658, 8.922, 16.735], [6.786, 9.207, 21.977], [10.286, 3.959, 21.979], [3.547, 2.489, 17.144], [6.767, 9.52, 19.777], [6.562, 2.172, 20.148], [6.789, 7.957, 23.56], [8.949, 9.102, 17.906], [8.613, 2.388, 20.519], [5.033, 4.002, 23.934], [8.534, 4.004, 23.935], [4.978, 5.341, 20.319], [6.788, 1.235, 22.174], [0.978, 0.269, 19.636], [8.54, 6.811, 23.986], [5.037, 0.121, 22.46], [10.221, 4.879, 18.149], [8.563, 1.156, 15.739], [3.287, 3.958, 21.976], [3.307, 4.09, 19.887], [6.794, 5.638, 19.39], [1.536, 0.122, 22.458], [3.469, 0.033, 17.692], [5.037, 5.372, 22.461], [5.037, 9.252, 23.934], [8.536, 0.123, 22.46], [6.787, 3.957, 21.978], [7.061, 3.623, 18.758], [7.776, 2.404, 17.2], [1.535, 9.252, 23.932], [8.362, 4.16, 16.338], [8.591, 5.209, 20.333], [3.288, 9.206, 21.976], [10.288, 2.708, 23.561], [2.294, 9.232, 13.513], [1.536, 5.372, 22.461], [1.536, 6.812, 23.986], [8.662, 0.366, 12.887], [9.037, 4.179, 11.424], [1.229, 6.08, 18.663], [7.174, 0.892, 18.585], [3.368, 10.1, 15.161], [10.068, 4.553, 13.179], [5.396, 0.249, 20.369], [0.706, 10.304, 17.011], [6.293, 4.635, 14.751], [5.688, 3.478, 13.418], [6.411, 7.556, 17.1], [9.017, 9.073, 15.055], [0.72, 0.198, 13.614], [2.528, 3.558, 15.8], [9.684, 2.093, 18.199], [4.123, 5.097, 15.609], [2.927, 5.196, 17.914], [5.595, 5.586, 17.657], [0.025, 0.91, 15.435], [6.598, 6.35, 15.372], [1.661, 2.898, 19.328], [4.612, 1.724, 12.958], [7.46, 10.186, 14.591], [1.387, 8.437, 15.182], [1.246, 4.558, 14.752]]}, "structure_after_r2SCAN": {"cell_angstrom": [10.5, 10.5, 29.0], "elements": "O O Si O O O O O O O Si O O O Si Si O O Si Si O O Si Si O O Si O Si Si O Si Si Si Si Si O Si Si O Si O Si O O O O O Si O O O O O O Si O O O O O O O Si O O Si O O O O O Hf O O Hf O O O O O Hf Hf Hf O Hf O O O O Hf O O O Hf O O Hf Hf O O O O O O O Hf O O O Hf Hf Hf O O O O O O O O Hf O O O Hf Hf Hf O Hf O Hf O O Hf O O O O Hf Hf Hf O O O Mg O O U O O U O Mg O O U O O O O Mg O O Mg U O O", "tags": "010111010010110100001001011111000111000000000101000011110111110111111000211212212211112222212211112211211212211121122121221121121222211211221221111111111111111111111111", "positions_angstrom": [[8.918, 8.432, 8.193], [3.481, 0.078, 12.26], [9.775, 1.052, 6.959], [7.674, 9.961, 9.962], [9.759, 8.396, 10.668], [5.521, 0.788, 10.911], [4.837, 8.443, 7.791], [5.888, 0.64, 14.089], [6.283, 1.078, 8.407], [0.777, 1.049, 6.372], [5.359, 7.855, 12.783], [5.702, 6.305, 5.362], [0.192, 1.014, 11.085], [5.004, 6.57, 9.78], [7.134, 6.383, 6.235], [4.261, 5.641, 17.101], [3.78, 4.45, 5.108], [2.109, 9.531, 5.247], [1.842, 8.138, 6.088], [5.511, 2.351, 7.761], [6.588, 8.437, 13.671], [2.535, 3.349, 7.061], [4.111, 5.93, 5.758], [8.019, 3.78, 10.229], [6.579, 3.515, 7.538], [1.205, 2.006, 16.28], [0.426, 1.731, 9.658], [1.247, 4.339, 11.957], [0.264, 7.31, 11.336], [8.439, 8.522, 9.744], [4.159, 5.885, 7.382], [8.142, 3.76, 7.26], [2.794, 3.078, 8.63], [10.199, 0.902, 12.631], [1.091, 4.598, 10.341], [9.225, 5.21, 17.103], [8.94, 2.442, 6.66], [2.239, 0.499, 5.945], [9.228, 8.556, 6.602], [8.087, 7.658, 5.833], [5.133, 6.892, 8.225], [8.111, 5.044, 6.235], [3.501, 2.99, 5.797], [4.367, 2.756, 8.83], [4.866, 2.257, 6.287], [0.21, 3.338, 9.778], [2.849, 6.98, 5.439], [6.707, 4.702, 10.429], [3.508, 9.333, 8.12], [3.264, 0.193, 7.226], [6.653, 6.576, 7.777], [2.259, 8.384, 7.657], [7.496, 7.295, 10.246], [1.516, 8.121, 11.918], [10.179, 2.399, 13.34], [4.393, 10.062, 11.034], [0.204, 7.961, 6.145], [2.476, 4.385, 9.533], [7.66, 2.186, 10.354], [5.89, 6.404, 12.235], [5.255, 8.771, 11.428], [3.661, 2.114, 14.584], [8.663, 4.085, 8.771], [6.854, 0.849, 9.918], [3.582, 9.783, 9.663], [0.594, 6.136, 10.205], [6.327, 6.251, 10.682], [1.978, 1.751, 9.155], [10.081, 6.483, 12.594], [9.102, 10.183, 6.35], [2.8, 1.732, 5.014], [9.939, 0.973, 8.579], [10.367, 7.521, 23.553], [4.754, 2.317, 19.819], [4.265, 7.25, 16.911], [6.867, 2.274, 23.556], [8.125, 6.08, 17.901], [1.62, 3.567, 23.927], [3.367, 0.798, 22.166], [1.578, 4.834, 20.341], [10.365, 8.773, 21.97], [3.367, 2.272, 23.553], [1.952, 0.935, 18.072], [10.309, 8.134, 16.526], [1.431, 7.523, 17.696], [10.176, 3.348, 19.848], [8.617, 1.128, 23.98], [3.367, 6.049, 22.168], [6.868, 6.048, 22.167], [8.615, 8.817, 23.928], [8.617, 4.936, 22.455], [8.557, 9.717, 20.456], [10.368, 6.051, 22.164], [1.616, 1.126, 23.978], [4.715, 0.711, 15.946], [6.191, 2.463, 16.075], [3.928, 7.829, 13.469], [9.633, 0.069, 19.061], [3.367, 7.522, 23.555], [5.117, 1.126, 23.979], [6.363, 7.359, 19.136], [9.888, 6.212, 16.032], [10.366, 0.8, 22.167], [6.26, 9.834, 16.235], [8.332, 4.511, 13.919], [5.118, 6.376, 23.98], [2.777, 8.655, 16.642], [6.866, 8.772, 21.971], [10.366, 3.523, 21.973], [3.61, 2.253, 17.12], [6.818, 9.134, 19.792], [6.632, 1.81, 20.179], [6.868, 7.521, 23.554], [9.12, 8.97, 17.909], [8.871, 1.88, 20.332], [5.113, 3.567, 23.928], [8.614, 3.568, 23.93], [5.059, 4.952, 20.295], [6.867, 0.799, 22.168], [1.04, -0.001, 19.576], [8.619, 6.376, 23.98], [5.117, -0.314, 22.455], [10.376, 4.653, 18.127], [8.618, 1.034, 15.637], [3.367, 3.522, 21.97], [3.403, 3.718, 19.886], [6.891, 5.279, 19.426], [1.616, -0.314, 22.452], [3.579, -0.243, 17.63], [5.117, 4.936, 22.455], [5.116, 8.816, 23.928], [8.616, -0.313, 22.454], [6.867, 3.521, 21.972], [7.119, 3.284, 18.8], [7.907, 2.117, 17.262], [1.615, 8.817, 23.926], [8.413, 3.949, 16.428], [8.685, 4.793, 20.324], [3.367, 8.771, 21.97], [10.367, 2.272, 23.556], [2.33, 9.102, 13.459], [1.616, 4.937, 22.455], [1.616, 6.376, 23.98], [8.716, 0.269, 12.83], [9.033, 4.18, 11.413], [1.365, 5.878, 18.714], [7.286, 0.6, 18.588], [3.45, 9.919, 15.102], [10.091, 4.49, 13.172], [5.472, -0.125, 20.357], [0.931, 10.032, 16.865], [6.408, 4.332, 15.015], [5.801, 3.404, 13.494], [6.544, 7.163, 17.128], [9.126, 8.984, 15.054], [0.769, 0.1, 13.577], [2.57, 3.369, 15.831], [9.81, 1.846, 18.036], [4.158, 4.895, 15.611], [3.055, 4.962, 17.965], [5.729, 5.22, 17.577], [0.078, 0.646, 15.423], [6.693, 6.147, 15.338], [1.744, 2.587, 19.234], [4.714, 1.685, 12.93], [7.539, 10.064, 14.532], [1.481, 8.214, 15.095], [1.345, 4.355, 14.762]]}, "run_times": ["melt and quench of 2 cells with the learned potential PET-MAD, 64 runs (168 atoms): 2,465 to 4,937 s each on 4 vCPUs (AMD EPYC, Intel Xeon).", "r²SCAN relaxation, 128 runs (168 atoms): 427 to 2,432 s each on 16 vCPUs (AMD EPYC, Intel Xeon).", "HSE06 single point, 4 runs (168 atoms): 837 to 1,033 s each on 16 vCPUs (AMD EPYC)."]}